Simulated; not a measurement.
{"formula": "ThOs4As12", "space_group": "Im-3", "property": "Seebeck coefficient against doping and temperature", "of": {"carriers": "holes"}, "method": {"name": "Boltzmann equation at a constant relaxation time, on HSE06's bands with spin–orbit coupling, as our own script fitted them to its levels and r²SCAN's", "program": "The DFT code and BoltzTraP2 26.3.1", "known_error": "In our tests on 16 doped crystals with gaps under 1 eV in r²SCAN, it missed 66 measured coefficients by 20 μV/K in the median, and nine in ten by under 70."}, "notes": ["BoltzTraP2 interpolated the bands from 165 k-points that symmetry leaves distinct, and misses further points near the edges by about 2 meV.", "Each mass is that of one parabolic band with as many holes and the same conductivity or Seebeck coefficient. Those are of the holes alone, and count the undoped crystal's own among them.", "While one sign of carrier conducts, the coefficient depends on how the relaxation time changes with energy, and not on its length. The second set of values has scattering in proportion to the density of states, which in doped crystals missed measurements by more, nearly always falling short, and sometimes had the wrong sign.", "Doping only moves the Fermi level in the static crystal's bands, which is crude at 10²¹ per cm³. Phonon drag and polarons are left out, and whether the crystal can be so doped or so heated isn't calculated."], "caution": "Some of these results are doubtful; see the notes after them.", "values": {"net_doping_per_cm3": [1e+18, 1e+19, 1e+20, 1e+21], "seebeck_coefficient_microvolt_per_K": {"300 K": [360, 174, 60, null], "600 K": [445, 266, 112, null], "900 K": [247, 306, 156, null]}, "seebeck_coefficient_with_scattering_by_density_of_states_microvolt_per_K": {"300 K": [311, 131, 26, null], "600 K": [395, 206, 57, null], "900 K": [347, 251, 89, null]}, "conductivity_over_relaxation_time_1e18_per_ohm_m_s": {"300 K": [0.079, 0.79, 7.6, null], "600 K": [0.08, 0.77, 7.4, null], "900 K": [0.27, 0.78, 6.9, null]}, "undoped_seebeck_coefficient_microvolt_per_K": {"600 K": 250, "900 K": 197}, "undoped_seebeck_coefficient_with_scattering_by_density_of_states_microvolt_per_K": {"600 K": 538, "900 K": 360}, "undoped_conductivity_over_relaxation_time_1e18_per_ohm_m_s": {"600 K": 0.016, "900 K": 0.24}, "undoped_carriers_of_each_sign_per_cm3": {"600 K": 1.6e+17, "900 K": 2.6e+18}, "fermi_level_below_the_valence_band_top_eV": {"300 K": [-0.04, 0.03, 0.2, null], "600 K": [-0.14, -0.01, 0.19, null], "900 K": [-0.18, -0.08, 0.15, null]}, "conductivity_mass_in_electron_masses": {"300 K": [0.35, 0.36, 0.37, null], "600 K": [0.36, 0.37, 0.38, null], "900 K": [0.38, 0.39, 0.41, null]}, "seebeck_mass_in_electron_masses": {"300 K": [0.35, 0.35, 0.44, null], "600 K": [0.38, 0.39, 0.45, null], "900 K": [0.42, 0.42, 0.47, null]}, "highest_power_factor_over_relaxation_time_1e10_W_per_m_K2_s": {"300 K": 2.7, "600 K": 9.3, "900 K": 18}, "doping_at_that_power_factor_per_cm3": {"300 K": 1e+20, "600 K": 1e+20, "900 K": 2e+20}, "seebeck_coefficient_at_that_power_factor_microvolt_per_K": {"300 K": 61, "600 K": 101, "900 K": 119}, "with_a_coefficient_of_at_least_100_microvolt_per_K": {"highest_power_factor_over_relaxation_time_1e10_W_per_m_K2_s": {"300 K": 2.6}, "doping_at_that_power_factor_per_cm3": {"300 K": 3e+19}, "seebeck_coefficient_at_that_power_factor_microvolt_per_K": {"300 K": 100}}, "gap_of_these_bands_eV": 0.65}, "structure": {"cell": {"a": 8.56}, "sites": [["Th", "2a", 0, 0, 0], ["Os", "8c", 0.25, 0.25, 0.25], ["As", "24g", 0, 0.1487, 0.347]], "relaxed_in": "r²SCAN", "starting_structure": "a calculated one from the Materials Project"}, "ground_state": {"method": "r²SCAN", "program": "dft", "energy_above_hull_meV_per_atom": 0, "magnetic_order": "none"}, "notes_on_the_results": {"notes": ["The bands are r²SCAN's, corrected by a fit to HSE06's own levels at 34 k-points. Near the edges the fit misses a point that is left out of it by about 6 meV, on average.", "The bands have a gap of 0.65 eV, against a gap of 0.53 eV in r²SCAN with spin–orbit coupling. HSE06 places f bands only roughly, so these results would be unreliable if the narrow f bands of Th lay near a band edge, which this calculation doesn't tell.", "Within 0.3 eV of their top, the valence bands have maxima at Γ (one valley) and at Γ (one valley, 0.16 eV lower).", "The undoped crystal's own electrons and holes change the coefficient by 10 μV/K or more up to 10¹⁸ per cm³ at 600 K and up to 10¹⁹ at 900 K, and the second set's often at heavier doping and lower temperature too. Those values hang on the gap, and on giving electrons and holes the same relaxation time.", "The undoped values hang on the gap, and the coefficient above all on the assumption that electrons and holes have the same relaxation time. At 300 K the gap is too wide for the sums to give them.", "A null Seebeck coefficient at one doping is where the Fermi level would lie over 0.5 eV beyond the gap, which wasn't calculated.", "The highest power factor is sought among the dopings of 10¹⁷ to 10²¹ per cm³ that give the coefficient the carriers' own sign, and leave the Fermi level within 0.5 eV of the gap. At 300 K its coefficient is under 100 μV/K in size, so the carriers' own conduction of heat would leave a poor thermoelectric.", "The remaining notes are on the crystal's structure and ground state.", "At its size, the gap in r²SCAN is typically 20 to 40% too narrow, by our tests, and can be under half the real one."]}, "run_times": {"this_property": ["r²SCAN+SOC single point with band energies, 8 runs (17 atoms, 4×4×4 k-mesh): from 16 s (bands at 4 k-points) to 53 s (bands at 39 k-points) on 16 vCPUs (Intel Xeon), summing to 5.3 min.", "Gaussian-process model of a hybrid's correction to the bands, 3 runs: 1 s each on 4 vCPUs (AMD EPYC), summing to 3 s.", "HSE06+SOC single point with band energies, 5 runs (17 atoms, 3×3×3 k-mesh, bands at 6 k-points, light settings): 2.6 to 3.4 min each on 32 vCPUs (Intel Xeon), summing to 16 min.", "BoltzTraP2, band interpolation and Boltzmann transport (17 atoms, 11 bands, 165 irreducible k-points): 3 s on 4 vCPUs (AMD EPYC).", "BoltzTraP2, band interpolation and search for valleys (17 atoms, 11 bands, 165 irreducible k-points): 2 s on 4 vCPUs (AMD EPYC).", "Together these used 9.7 vCPU-hours."]}}